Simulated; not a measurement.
{"formula": "La2PdPtZn4", "space_group": "Amm2", "property": "surface energy and work function", "of": {"face": "(1 0 0)", "terminations": ["Zn, with LaPd at 1.39 Å beneath it as cut", "Zn, with LaPt at 1.40 Å beneath it as cut"]}, "method": {"name": "r²SCAN on a slab", "program": "dft", "known_error": "In our r²SCAN tests, work functions were 0.2 eV too low on average and up to 0.7 (37 faces of 16 crystals), and five elements' mean surface energies within 21% of measurement; compounds' are untested."}, "notes": ["The surface stress is rough: in our test on one face of a metal, it went from 0.8 to 1.9 N/m with the mesh and the thickness.", "The slab's two sides differ, so its energy and stress are their means, and any pair of numbers is in the order of the terminations.", "The slab is bare and stoichiometric. A learned potential (PET-OMat) chose its cut and starting positions, from which r²SCAN relaxed it, with its middle held. A reconstruction may have been missed, and no other thickness was tried.", "The values leave out spin–orbit coupling."], "values": {"mean_surface_energy_J_per_m2": 1.12, "work_function_eV": [3.98, 3.9], "mean_tensile_surface_stress_averaged_over_directions_N_per_m": 0.9, "outer_atoms_move_out_from_slab_middle_A": [{"Zn": -0.13}, {"Zn": -0.14}]}, "structure": {"cell": {"a": 7.308, "b": 4.361, "c": 9.996}, "sites": [["La", "2a", 0, 0, 0], ["La", "2b", 0.5, 0, 0.1442], ["Pd", "2a", 0, 0, 0.2824], ["Pt", "2b", 0.5, 0, 0.8596], ["Zn", "4c", 0.1897, 0, 0.7148], ["Zn", "4c", 0.3086, 0, 0.4279]], "relaxed_in": "r²SCAN", "starting_structure": "a calculated one from the Open Quantum Materials Database", "slab": {"atoms": 16, "thickness_A": 14.6, "surface_cell": {"a": 4.36, "b": 5.45, "gamma": 66.4}}}, "ground_state": {"method": "r²SCAN", "program": "dft", "energy_above_hull_meV_per_atom": 12, "magnetic_order": "none"}, "notes_on_the_results": {"notes": ["The cut breaks 18.4 La–Zn (3.22 Å), 13.8 Zn–Zn (3.00 to 3.17 Å), 4.6 La–La (3.93 Å), 4.6 Pd–Zn (2.68 Å) and 4.6 Pt–Zn (2.69 Å) bonds per nm², for the two new faces together.", "Another cut of this face gives 1.14 J/m², as the mean of its two sides."]}, "run_times": {"this_property": ["The learned potential PET-OMat, first guess at the structure, which DFT may not use (8 atoms): 10 s on 4 vCPUs (Intel Xeon).", "The learned potential PET-OMat, screening and relaxations of candidate slabs, 3 runs (at most 112 atoms): from 44 s (1 face) to 3.5 min (13 faces) on 16 vCPUs, summing to 5.0 min.", "r²SCAN relaxation in a fixed cell, 5 runs (cell with vacuum): from 30 s (16 atoms, 81 k-points, 5 steps) to 2.6 min (48 atoms, 27 k-points, 5 steps) on 16 vCPUs (AMD EPYC), summing to 5.7 min.", "r²SCAN single point, 10 runs: from 18 s (8 atoms, 1,352 k-points) to 2.4 min (48 atoms, 52 k-points, cell with vacuum) on 16 vCPUs, summing to 11 min.", "Together these used 5.8 vCPU-hours.", "These runs were for 5 cuts of its faces together."]}}